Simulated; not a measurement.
{"material": "amorphous Si₀.₉Al₀.₁O₁.₉₅ on 4H-SiC", "family": "amorphous insulators on GaN and silicon carbide", "design": {"channel": "4H-SiC", "host": "Si", "guest": "Al", "share": 0.1, "nitrogen": 0}, "what": "one periodic stack of amorphous Si₀.₉Al₀.₁O₁.₉₅ and 4H-SiC(0001), with two interfaces", "formula": "Al4C120H24O84Si153", "method": "Quenched from the melt with the learned potential PET-MAD, and partly relaxed in r²SCAN with the channel's inner planes held. The barriers use this stack's line-up, HSE06 edges for the channel, and dielectric-dependent PBE0 edges for the vibrating glass. The channel is two mirrored halves, whose backs are capped with hydrogen and face each other across a gap.", "check_against_measurements": {"summary": "Barriers for holes were compared with 18 photoemission values from three groups, mostly of simple oxides on GaN. A change of insulator within one group's values was 0.63 eV off, against 1.03 eV for predicting no change, but among the metal oxides alone it was hardly better than predicting no change. Barriers for electrons failed the same check (1.6 eV off, no better than no change), and oxynitrides, the interface's own dipole and the other properties are unchecked.", "properties": {"barrier for holes": {"bar": "missed, with an error in a change of 0.63 eV, where 0.5 was allowed and predicting no change gives 1.03", "least_change_taken_as_resolved": "0.65 eV"}}, "failed": {"barrier for electrons": "an error in a change of 1.63 eV, against a bar of 0.50 and 1.60 for predicting no change"}}, "known_limit": "Against 12 measured cases on GaN and SiC, ten of this method's conduction edges were within about 0.8 eV, as often high as low. MgO's was about 3 eV too low, and that of an oxide of Al and Ti 1.5 eV too high. So a change in the barrier for electrons between insulators was no better than predicting none.", "caveats": ["By our own rule, a cell is partly crystallised if its cations' strongest Bragg peak is over half a perfect crystal's. Glassy ones have 0.15 to 0.4 of it, and some lie between.", "The hybrid's gaps of these glasses can miss those of real films by about 2 eV either way. Silica's is 9.9 eV against a measured 8.9 (Afanas'ev and Stesmans, 2000), and MgO's barriers on GaN are 2.3 eV for holes and 0.1 for electrons, against a measured 1.2 and 2.8 (Supardan and colleagues, 2019)."], "against_photoemission": "This very pair wasn't compared. In the check's SiO₂ on 4H-SiC, the insulator's conduction edge over the channel's valence edge is 0.13 eV above one group's measured value, and the barrier for holes is 0.88 eV above one group's measured value. This design may miss by another amount.", "quench_ps": 13.8, "partly_crystallised": false, "strongest_bragg_peak_of_the_cations": 0.299, "barriers_ev": {"electrons": 2.184, "holes": 3.998}, "r2scan_gap_at_one_k_point_ev": 1.171, "largest_force_left_ev_angstrom": 0.071, "structure_from_learned_potential": {"lattice_angstrom": [[9.228, 5.328, 0.0], [-9.228, 5.328, 0.0], [0.0, 0.0, 45.61]], "sites_fractional": [["Si", 0.9944, 0.4986, 0.6009], ["Si", 0.1648, 0.836, 0.6013], ["Si", 0.9991, 0.0056, 0.5994], ["Si", 0.1648, 0.3328, 0.5966], ["Si", 0.3294, 0.665, 0.6], ["Si", 0.3352, 0.1675, 0.6005], ["Si", 0.4931, 0.5001, 0.602], ["Si", 0.6681, 0.8384, 0.6012], ["Si", 0.5037, 0.0028, 0.6012], ["Si", 0.6722, 0.3382, 0.6016], ["Si", 0.841, 0.671, 0.6016], ["Si", 0.833, 0.1683, 0.5986], ["C", 0.1633, 0.6673, 0.5879], ["C", 0.3349, 0.9999, 0.5881], ["C", 0.1691, 0.1671, 0.586], ["C", 0.333, 0.5021, 0.5851], ["C", 0.4985, 0.8333, 0.5876], ["C", 0.5022, 0.3369, 0.5887], ["C", 0.6674, 0.6678, 0.5903], ["C", 0.8318, 0.0011, 0.5856], ["C", 0.666, 0.1698, 0.5865], ["C", 0.8332, 0.5034, 0.5864], ["C", 0.0007, 0.8378, 0.5868], ["C", 0.9979, 0.3349, 0.5861], ["Si", 0.1658, 0.6667, 0.5459], ["Si", 0.3337, 0.9997, 0.5459], ["Si", 0.1674, 0.1664, 0.5449], ["Si", 0.3338, 0.5007, 0.5447], ["Si", 0.4997, 0.8334, 0.5458], ["Si", 0.5005, 0.3343, 0.5462], ["Si", 0.6668, 0.6667, 0.5466], ["Si", 0.8327, 0.9997, 0.545], ["Si", 0.6662, 0.1673, 0.5454], ["Si", 0.8332, 0.5006, 0.5455], ["Si", 1.0, 0.8337, 0.5456], ["Si", 0.9992, 0.3339, 0.545], ["C", 0.1667, 0.5, 0.5319], ["C", 0.3333, 0.8333, 0.5319], ["C", 0.1667, 1.0, 0.5319], ["C", 0.3333, 0.3333, 0.5319], ["C", 0.5, 0.6667, 0.5319], ["C", 0.5, 0.1667, 0.5319], ["C", 0.6667, 0.5, 0.5319], ["C", 0.8333, 0.8333, 0.5319], ["C", 0.6667, 1.0, 0.5319], ["C", 0.8333, 0.3333, 0.5319], ["C", 0.0, 0.6667, 0.5319], ["C", 0.0, 0.1667, 0.5319], ["Si", 0.1667, 0.5, 0.4904], ["Si", 0.3333, 0.8333, 0.4904], ["Si", 0.1667, 1.0, 0.4904], ["Si", 0.3333, 0.3333, 0.4904], ["Si", 0.5, 0.6667, 0.4904], ["Si", 0.5, 0.1667, 0.4904], ["Si", 0.6667, 0.5, 0.4904], ["Si", 0.8333, 0.8333, 0.4904], ["Si", 0.6667, 1.0, 0.4904], ["Si", 0.8333, 0.3333, 0.4904], ["Si", 0.0, 0.6667, 0.4904], ["Si", 0.0, 0.1667, 0.4904], ["C", 0.1667, 0.6667, 0.4766], ["C", 0.3333, 0.0, 0.4766], ["C", 0.1667, 0.1667, 0.4766], ["C", 0.3333, 0.5, 0.4766], ["C", 0.5, 0.8333, 0.4766], ["C", 0.5, 0.3333, 0.4766], ["C", 0.6667, 0.6667, 0.4766], ["C", 0.8333, 0.0, 0.4766], ["C", 0.6667, 0.1667, 0.4766], ["C", 0.8333, 0.5, 0.4766], ["C", 0.0, 0.8333, 0.4766], ["C", 0.0, 0.3333, 0.4766], ["Si", 0.1667, 0.6667, 0.4352], ["Si", 0.3333, 0.0, 0.4352], ["Si", 0.1667, 0.1667, 0.4352], ["Si", 0.3333, 0.5, 0.4352], ["Si", 0.5, 0.8333, 0.4352], ["Si", 0.5, 0.3333, 0.4352], ["Si", 0.6667, 0.6667, 0.4352], ["Si", 0.8333, 0.0, 0.4352], ["Si", 0.6667, 0.1667, 0.4352], ["Si", 0.8333, 0.5, 0.4352], ["Si", 0.0, 0.8333, 0.4352], ["Si", 0.0, 0.3333, 0.4352], ["C", 1.0, 0.5, 0.4215], ["C", 0.1667, 0.8333, 0.4215], ["C", 0.0, 0.0, 0.4215], ["C", 0.1667, 0.3333, 0.4215], ["C", 0.3333, 0.6667, 0.4215], ["C", 0.3333, 0.1667, 0.4215], ["C", 0.5, 0.5, 0.4215], ["C", 0.6667, 0.8333, 0.4215], ["C", 0.5, 1.0, 0.4215], ["C", 0.6667, 0.3333, 0.4215], ["C", 0.8333, 0.6667, 0.4215], ["C", 0.8333, 0.1667, 0.4215], ["Si", 1.0, 0.5, 0.38], ["Si", 0.1667, 0.8333, 0.38], ["Si", 0.0, 0.0, 0.38], ["Si", 0.1667, 0.3333, 0.38], ["Si", 0.3333, 0.6667, 0.38], ["Si", 0.3333, 0.1667, 0.38], ["Si", 0.5, 0.5, 0.38], ["Si", 0.6667, 0.8333, 0.38], ["Si", 0.5, 1.0, 0.38], ["Si", 0.6667, 0.3333, 0.38], ["Si", 0.8333, 0.6667, 0.38], ["Si", 0.8333, 0.1667, 0.38], ["C", 0.1667, 0.6667, 0.3662], ["C", 0.3333, 0.0, 0.3662], ["C", 0.1667, 0.1667, 0.3662], ["C", 0.3333, 0.5, 0.3662], ["C", 0.5, 0.8333, 0.3662], ["C", 0.5, 0.3333, 0.3662], ["C", 0.6667, 0.6667, 0.3662], ["C", 0.8333, 0.0, 0.3662], ["C", 0.6667, 0.1667, 0.3662], ["C", 0.8333, 0.5, 0.3662], ["C", 0.0, 0.8333, 0.3662], ["C", 0.0, 0.3333, 0.3662], ["H", 0.1667, 0.6667, 0.3427], ["H", 0.3333, 0.0, 0.3427], ["H", 0.1667, 0.1667, 0.3427], ["H", 0.3333, 0.5, 0.3427], ["H", 0.5, 0.8333, 0.3427], ["H", 0.5, 0.3333, 0.3427], ["H", 0.6667, 0.6667, 0.3427], ["H", 0.8333, 0.0, 0.3427], ["H", 0.6667, 0.1667, 0.3427], ["H", 0.8333, 0.5, 0.3427], ["H", 0.0, 0.8333, 0.3427], ["H", 0.0, 0.3333, 0.3427], ["Si", 0.9977, 0.5044, 0.9985], ["Si", 0.1659, 0.8311, 0.9995], ["Si", 0.0007, 0.001, 0.0002], ["Si", 0.1763, 0.3438, 0.9974], ["Si", 0.3304, 0.671, 0.0007], ["Si", 0.3311, 0.1661, 0.9981], ["Si", 0.5035, 0.5074, 0.0015], ["Si", 0.6718, 0.8354, 0.9997], ["Si", 0.5027, 0.007, 0.0009], ["Si", 0.672, 0.3402, 0.9974], ["Si", 0.8354, 0.6685, 0.0012], ["Si", 0.8342, 0.1668, 0.9984], ["C", 0.1645, 0.6672, 0.0146], ["C", 0.3318, 0.0011, 0.0134], ["C", 0.1676, 0.1714, 0.012], ["C", 0.3351, 0.5059, 0.0143], ["C", 0.5031, 0.8367, 0.0126], ["C", 0.5001, 0.3341, 0.0119], ["C", 0.6701, 0.6703, 0.015], ["C", 0.835, 0.0025, 0.014], ["C", 0.6708, 0.1726, 0.0133], ["C", 0.8334, 0.5024, 0.0142], ["C", 0.003, 0.8359, 0.0142], ["C", 0.0036, 0.3367, 0.011], ["Si", 0.1657, 0.6665, 0.0553], ["Si", 0.3326, 0.0002, 0.0549], ["Si", 0.1669, 0.1679, 0.0544], ["Si", 0.3329, 0.5007, 0.0553], ["Si", 0.5009, 0.8339, 0.0548], ["Si", 0.5001, 0.3328, 0.0543], ["Si", 0.6674, 0.6674, 0.0557], ["Si", 0.8335, 0.0005, 0.0551], ["Si", 0.668, 0.1683, 0.0547], ["Si", 0.8332, 0.5001, 0.0551], ["Si", 0.0008, 0.8336, 0.0553], ["Si", 0.0009, 0.3339, 0.0539], ["C", 0.1667, 0.5, 0.0689], ["C", 0.3333, 0.8333, 0.0689], ["C", 0.1667, 1.0, 0.0689], ["C", 0.3333, 0.3333, 0.0689], ["C", 0.5, 0.6667, 0.0689], ["C", 0.5, 0.1667, 0.0689], ["C", 0.6667, 0.5, 0.0689], ["C", 0.8333, 0.8333, 0.0689], ["C", 0.6667, 1.0, 0.0689], ["C", 0.8333, 0.3333, 0.0689], ["C", 0.0, 0.6667, 0.0689], ["C", 0.0, 0.1667, 0.0689], ["Si", 0.1667, 0.5, 0.1104], ["Si", 0.3333, 0.8333, 0.1104], ["Si", 0.1667, 1.0, 0.1104], ["Si", 0.3333, 0.3333, 0.1104], ["Si", 0.5, 0.6667, 0.1104], ["Si", 0.5, 0.1667, 0.1104], ["Si", 0.6667, 0.5, 0.1104], ["Si", 0.8333, 0.8333, 0.1104], ["Si", 0.6667, 1.0, 0.1104], ["Si", 0.8333, 0.3333, 0.1104], ["Si", 0.0, 0.6667, 0.1104], ["Si", 0.0, 0.1667, 0.1104], ["C", 0.1667, 0.6667, 0.1242], ["C", 0.3333, 0.0, 0.1242], ["C", 0.1667, 0.1667, 0.1242], ["C", 0.3333, 0.5, 0.1242], ["C", 0.5, 0.8333, 0.1242], ["C", 0.5, 0.3333, 0.1242], ["C", 0.6667, 0.6667, 0.1242], ["C", 0.8333, 0.0, 0.1242], ["C", 0.6667, 0.1667, 0.1242], ["C", 0.8333, 0.5, 0.1242], ["C", 0.0, 0.8333, 0.1242], ["C", 0.0, 0.3333, 0.1242], ["Si", 0.1667, 0.6667, 0.1656], ["Si", 0.3333, 0.0, 0.1656], ["Si", 0.1667, 0.1667, 0.1656], ["Si", 0.3333, 0.5, 0.1656], ["Si", 0.5, 0.8333, 0.1656], ["Si", 0.5, 0.3333, 0.1656], ["Si", 0.6667, 0.6667, 0.1656], ["Si", 0.8333, 0.0, 0.1656], ["Si", 0.6667, 0.1667, 0.1656], ["Si", 0.8333, 0.5, 0.1656], ["Si", 0.0, 0.8333, 0.1656], ["Si", 0.0, 0.3333, 0.1656], ["C", 1.0, 0.5, 0.1793], ["C", 0.1667, 0.8333, 0.1793], ["C", 0.0, 0.0, 0.1793], ["C", 0.1667, 0.3333, 0.1793], ["C", 0.3333, 0.6667, 0.1793], ["C", 0.3333, 0.1667, 0.1793], ["C", 0.5, 0.5, 0.1793], ["C", 0.6667, 0.8333, 0.1793], ["C", 0.5, 1.0, 0.1793], ["C", 0.6667, 0.3333, 0.1793], ["C", 0.8333, 0.6667, 0.1793], ["C", 0.8333, 0.1667, 0.1793], ["Si", 1.0, 0.5, 0.2208], ["Si", 0.1667, 0.8333, 0.2208], ["Si", 0.0, 0.0, 0.2208], ["Si", 0.1667, 0.3333, 0.2208], ["Si", 0.3333, 0.6667, 0.2208], ["Si", 0.3333, 0.1667, 0.2208], ["Si", 0.5, 0.5, 0.2208], ["Si", 0.6667, 0.8333, 0.2208], ["Si", 0.5, 1.0, 0.2208], ["Si", 0.6667, 0.3333, 0.2208], ["Si", 0.8333, 0.6667, 0.2208], ["Si", 0.8333, 0.1667, 0.2208], ["C", 0.1667, 0.6667, 0.2346], ["C", 0.3333, 0.0, 0.2346], ["C", 0.1667, 0.1667, 0.2346], ["C", 0.3333, 0.5, 0.2346], ["C", 0.5, 0.8333, 0.2346], ["C", 0.5, 0.3333, 0.2346], ["C", 0.6667, 0.6667, 0.2346], ["C", 0.8333, 0.0, 0.2346], ["C", 0.6667, 0.1667, 0.2346], ["C", 0.8333, 0.5, 0.2346], ["C", 0.0, 0.8333, 0.2346], ["C", 0.0, 0.3333, 0.2346], ["H", 0.1667, 0.6667, 0.2581], ["H", 0.3333, 0.0, 0.2581], ["H", 0.1667, 0.1667, 0.2581], ["H", 0.3333, 0.5, 0.2581], ["H", 0.5, 0.8333, 0.2581], ["H", 0.5, 0.3333, 0.2581], ["H", 0.6667, 0.6667, 0.2581], ["H", 0.8333, 0.0, 0.2581], ["H", 0.6667, 0.1667, 0.2581], ["H", 0.8333, 0.5, 0.2581], ["H", 0.0, 0.8333, 0.2581], ["H", 0.0, 0.3333, 0.2581], ["Si", 0.8353, 0.4484, 0.6602], ["O", 0.4913, 0.6972, 0.719], ["O", 0.4633, 0.1474, 0.9179], ["O", 0.9567, 0.6926, 0.7758], ["Si", 0.8088, 0.0811, 0.7143], ["O", 0.8858, 0.7098, 0.8594], ["O", 0.3691, 0.1126, 0.7426], ["O", 0.8285, 0.1503, 0.963], ["O", 0.6277, 0.811, 0.8929], ["O", 0.6452, 0.473, 0.8577], ["O", 0.8617, 0.3181, 0.9179], ["Si", 0.0165, 0.7625, 0.6602], ["O", 0.9291, 0.8714, 0.8111], ["O", 0.1413, 0.6197, 0.9164], ["Si", 0.4886, 0.0215, 0.9311], ["O", 0.8766, 0.0791, 0.9089], ["Al", 0.1042, 0.6585, 0.7161], ["O", 0.1686, 0.3399, 0.6321], ["Si", 0.298, 0.4839, 0.6477], ["O", 0.3529, 0.8662, 0.9229], ["O", 0.1533, 0.8389, 0.6372], ["O", 0.4243, 0.7945, 0.7648], ["O", 0.8158, 0.5373, 0.9072], ["Al", 0.4188, 0.5189, 0.7319], ["O", 0.7514, 0.5114, 0.682], ["Si", 0.3459, 0.1913, 0.9278], ["O", 0.9847, 0.1407, 0.6993], ["O", 0.1398, 0.9863, 0.7737], ["O", 0.4808, 0.9529, 0.7194], ["O", 0.3115, 0.152, 0.9623], ["Si", 0.3546, 0.1719, 0.6709], ["O", 0.34, 0.0334, 0.6869], ["Si", 0.5608, 0.5466, 0.8433], ["O", 0.0335, 0.6483, 0.681], ["O", 0.1652, 0.8142, 0.9634], ["Si", 0.9689, 0.5482, 0.7768], ["O", 0.9417, 0.5078, 0.7391], ["O", 0.2021, 0.1771, 0.679], ["O", 0.9248, 0.2677, 0.8341], ["Si", 0.3215, 0.4058, 0.797], ["O", 0.8607, 0.9404, 0.8621], ["O", 0.4809, 0.3198, 0.683], ["O", 0.856, 0.4147, 0.7964], ["Si", 0.843, 0.8296, 0.9517], ["O", 0.1906, 0.3974, 0.8154], ["O", 0.8735, 0.4619, 0.8542], ["Si", 0.2779, 0.6354, 0.7628], ["O", 0.2885, 0.2638, 0.779], ["O", 0.644, 0.2239, 0.8323], ["O", 0.2322, 0.441, 0.6806], ["Si", 0.3441, 0.9814, 0.7207], ["O", 0.8515, 0.8281, 0.9167], ["Al", 0.8414, 0.4478, 0.9374], ["O", 0.3113, 0.6748, 0.9651], ["O", 0.8199, 0.1557, 0.6344], ["Si", 0.2141, 0.8769, 0.8467], ["O", 0.6715, 0.7092, 0.8316], ["Si", 0.8397, 0.8099, 0.8414], ["Si", 0.1694, 0.2895, 0.6989], ["Si", 0.0931, 0.3382, 0.8458], ["O", 0.5048, 0.5308, 0.9664], ["O", 0.6963, 0.3497, 0.6374], ["O", 0.1602, 0.8249, 0.8132], ["O", 0.5336, 0.01, 0.6373], ["Si", 0.2314, 0.7339, 0.9429], ["O", 0.4019, 0.3598, 0.9227], ["Si", 0.2239, 0.1414, 0.8685], ["O", 0.9942, 0.8699, 0.6812], ["O", 0.7111, 0.9454, 0.7356], ["O", 0.3622, 0.7198, 0.8765], ["O", 0.8747, 0.6753, 0.6374], ["Si", 0.8053, 0.1575, 0.9277], ["O", 0.349, 0.5275, 0.7697], ["Si", 0.5288, 0.8454, 0.7349], ["O", 0.6905, 0.3572, 0.9623], ["O", 0.9952, 0.0223, 0.6343], ["O", 0.4705, 0.4627, 0.8141], ["O", 0.8375, 0.6848, 0.9651], ["O", 0.8471, 0.2239, 0.733], ["O", 0.9888, 0.5184, 0.9635], ["O", 0.6657, 0.3212, 0.7235], ["Si", 0.8016, 0.9181, 0.8956], ["O", 0.2606, 0.3435, 0.7273], ["Al", 0.0197, 0.0327, 0.6709], ["O", 0.9701, 0.486, 0.6364], ["Si", 0.1899, 0.6295, 0.8823], ["O", 0.3909, 0.9786, 0.8463], ["O", 0.8732, 0.3624, 0.6861], ["Si", 0.3725, 0.4649, 0.9434], ["O", 0.1464, 0.9798, 0.8544], ["Si", 0.3047, 0.122, 0.7747], ["O", 0.2175, 0.3722, 0.9615], ["O", 0.3428, 0.161, 0.6361], ["Si", 0.6817, 0.0167, 0.6495], ["Si", 0.0458, 0.8461, 0.7941], ["O", 0.13, 0.4704, 0.8676], ["O", 0.569, 0.5019, 0.7264], ["Si", 0.4693, 0.6722, 0.8906], ["Si", 0.8189, 0.3368, 0.8302], ["O", 0.3961, 0.5915, 0.9209], ["O", 0.2158, 0.595, 0.7297], ["O", 0.1367, 0.5915, 0.7826], ["O", 0.3139, 0.6355, 0.636], ["O", 0.1938, 0.8367, 0.7267], ["O", 0.6742, 0.8685, 0.637], ["O", 0.2164, 0.1172, 0.9035], ["O", 0.6379, 0.0498, 0.9179], ["O", 0.984, 0.9758, 0.9645], ["O", 0.6989, 0.8336, 0.964], ["O", 0.4517, 0.4927, 0.6377], ["Si", 0.8292, 0.3554, 0.7206], ["Si", 0.8065, 0.5457, 0.8728], ["O", 0.414, 0.129, 0.7997], ["O", 0.456, 0.5488, 0.8679], ["O", 0.3877, 0.2184, 0.853], ["O", 0.1391, 0.2256, 0.8587], ["Si", 0.6162, 0.4197, 0.7043], ["Si", 0.4669, 0.145, 0.834], ["O", 0.142, 0.7316, 0.8654], ["O", 0.719, 0.0375, 0.6839], ["O", 0.5021, 0.0217, 0.966]]}, "structure_after_r2scan": {"lattice_angstrom": [[9.228, 5.328, 0.0], [-9.228, 5.328, 0.0], [0.0, 0.0, 45.61]], "sites_fractional": [["Si", 0.9923, 0.4946, 0.6014], ["Si", 0.1632, 0.8322, 0.6017], ["Si", 0.9975, 0.0015, 0.5999], ["Si", 0.1633, 0.3294, 0.5975], ["Si", 0.3284, 0.6612, 0.6008], ["Si", 0.3335, 0.1633, 0.6008], ["Si", 0.493, 0.4964, 0.602], ["Si", 0.6667, 0.8345, 0.6013], ["Si", 0.5023, 0.9991, 0.6013], ["Si", 0.6695, 0.3334, 0.6014], ["Si", 0.8393, 0.6673, 0.6019], ["Si", 0.8315, 0.1644, 0.599], ["C", 0.1624, 0.6639, 0.5886], ["C", 0.3333, 0.9964, 0.5883], ["C", 0.1676, 0.1642, 0.5865], ["C", 0.3317, 0.4986, 0.5855], ["C", 0.4969, 0.8295, 0.5878], ["C", 0.5002, 0.3328, 0.5887], ["C", 0.6665, 0.6646, 0.5904], ["C", 0.831, 0.998, 0.5858], ["C", 0.6649, 0.1663, 0.5866], ["C", 0.8315, 0.4999, 0.5866], ["C", 0.9996, 0.8346, 0.5871], ["C", 0.9969, 0.3316, 0.5865], ["Si", 0.1656, 0.666, 0.5462], ["Si", 0.3334, 0.9989, 0.546], ["Si", 0.1671, 0.1658, 0.5452], ["Si", 0.3335, 0.5001, 0.545], ["Si", 0.4992, 0.8326, 0.5459], ["Si", 0.5002, 0.3335, 0.5462], ["Si", 0.6668, 0.6662, 0.5466], ["Si", 0.8327, 0.9993, 0.5451], ["Si", 0.666, 0.1666, 0.5455], ["Si", 0.833, 0.5001, 0.5456], ["Si", 0.9998, 0.8333, 0.5457], ["Si", 0.9989, 0.3332, 0.5452], ["C", 0.1667, 0.5, 0.5319], ["C", 0.3333, 0.8333, 0.5319], ["C", 0.1667, 1.0, 0.5319], ["C", 0.3333, 0.3333, 0.5319], ["C", 0.5, 0.6667, 0.5319], ["C", 0.5, 0.1667, 0.5319], ["C", 0.6667, 0.5, 0.5319], ["C", 0.8333, 0.8333, 0.5319], ["C", 0.6667, 1.0, 0.5319], ["C", 0.8333, 0.3333, 0.5319], ["C", 0.0, 0.6667, 0.5319], ["C", 0.0, 0.1667, 0.5319], ["Si", 0.1667, 0.5, 0.4904], ["Si", 0.3333, 0.8333, 0.4904], ["Si", 0.1667, 1.0, 0.4904], ["Si", 0.3333, 0.3333, 0.4904], ["Si", 0.5, 0.6667, 0.4904], ["Si", 0.5, 0.1667, 0.4904], ["Si", 0.6667, 0.5, 0.4904], ["Si", 0.8333, 0.8333, 0.4904], ["Si", 0.6667, 1.0, 0.4904], ["Si", 0.8333, 0.3333, 0.4904], ["Si", 0.0, 0.6667, 0.4904], ["Si", 0.0, 0.1667, 0.4904], ["C", 0.1667, 0.6667, 0.4766], ["C", 0.3333, 0.0, 0.4766], ["C", 0.1667, 0.1667, 0.4766], ["C", 0.3333, 0.5, 0.4766], ["C", 0.5, 0.8333, 0.4766], ["C", 0.5, 0.3333, 0.4766], ["C", 0.6667, 0.6667, 0.4766], ["C", 0.8333, 0.0, 0.4766], ["C", 0.6667, 0.1667, 0.4766], ["C", 0.8333, 0.5, 0.4766], ["C", 0.0, 0.8333, 0.4766], ["C", 0.0, 0.3333, 0.4766], ["Si", 0.1667, 0.6667, 0.4352], ["Si", 0.3333, 0.0, 0.4352], ["Si", 0.1667, 0.1667, 0.4352], ["Si", 0.3333, 0.5, 0.4352], ["Si", 0.5, 0.8333, 0.4352], ["Si", 0.5, 0.3333, 0.4352], ["Si", 0.6667, 0.6667, 0.4352], ["Si", 0.8333, 0.0, 0.4352], ["Si", 0.6667, 0.1667, 0.4352], ["Si", 0.8333, 0.5, 0.4352], ["Si", 0.0, 0.8333, 0.4352], ["Si", 0.0, 0.3333, 0.4352], ["C", 1.0, 0.5, 0.4215], ["C", 0.1667, 0.8333, 0.4215], ["C", 0.0, 0.0, 0.4215], ["C", 0.1667, 0.3333, 0.4215], ["C", 0.3333, 0.6667, 0.4215], ["C", 0.3333, 0.1667, 0.4215], ["C", 0.5, 0.5, 0.4215], ["C", 0.6667, 0.8333, 0.4215], ["C", 0.5, 1.0, 0.4215], ["C", 0.6667, 0.3333, 0.4215], ["C", 0.8333, 0.6667, 0.4215], ["C", 0.8333, 0.1667, 0.4215], ["Si", 1.0, 0.5, 0.38], ["Si", 0.1667, 0.8333, 0.38], ["Si", 0.0, 0.0, 0.38], ["Si", 0.1667, 0.3333, 0.38], ["Si", 0.3333, 0.6667, 0.38], ["Si", 0.3333, 0.1667, 0.38], ["Si", 0.5, 0.5, 0.38], ["Si", 0.6667, 0.8333, 0.38], ["Si", 0.5, 1.0, 0.38], ["Si", 0.6667, 0.3333, 0.38], ["Si", 0.8333, 0.6667, 0.38], ["Si", 0.8333, 0.1667, 0.38], ["C", 0.1667, 0.6667, 0.3662], ["C", 0.3333, 0.0, 0.3662], ["C", 0.1667, 0.1667, 0.3662], ["C", 0.3333, 0.5, 0.3662], ["C", 0.5, 0.8333, 0.3662], ["C", 0.5, 0.3333, 0.3662], ["C", 0.6667, 0.6667, 0.3662], ["C", 0.8333, 0.0, 0.3662], ["C", 0.6667, 0.1667, 0.3662], ["C", 0.8333, 0.5, 0.3662], ["C", 0.0, 0.8333, 0.3662], ["C", 0.0, 0.3333, 0.3662], ["H", 0.1667, 0.6667, 0.3427], ["H", 0.3333, 0.0, 0.3427], ["H", 0.1667, 0.1667, 0.3427], ["H", 0.3333, 0.5, 0.3427], ["H", 0.5, 0.8333, 0.3427], ["H", 0.5, 0.3333, 0.3427], ["H", 0.6667, 0.6667, 0.3427], ["H", 0.8333, 0.0, 0.3427], ["H", 0.6667, 0.1667, 0.3427], ["H", 0.8333, 0.5, 0.3427], ["H", 0.0, 0.8333, 0.3427], ["H", 0.0, 0.3333, 0.3427], ["Si", 0.9975, 0.5021, 0.999], ["Si", 0.1661, 0.8292, 0.9999], ["Si", 0.0002, 0.9987, 0.0005], ["Si", 0.1755, 0.3416, 0.9981], ["Si", 0.3309, 0.6694, 0.0011], ["Si", 0.3308, 0.1639, 0.9987], ["Si", 0.503, 0.5045, 0.0018], ["Si", 0.6712, 0.8334, 0.0001], ["Si", 0.5023, 0.0045, 0.0013], ["Si", 0.6717, 0.3373, 0.998], ["Si", 0.8349, 0.6665, 0.0017], ["Si", 0.8341, 0.1644, 0.9989], ["C", 0.1646, 0.6652, 0.0147], ["C", 0.3319, 0.9994, 0.0135], ["C", 0.1672, 0.1693, 0.0122], ["C", 0.3354, 0.5044, 0.0144], ["C", 0.503, 0.8352, 0.0128], ["C", 0.4999, 0.3322, 0.0121], ["C", 0.669, 0.6679, 0.015], ["C", 0.8349, 0.0009, 0.0142], ["C", 0.6704, 0.17, 0.0134], ["C", 0.8332, 0.5007, 0.0144], ["C", 0.0032, 0.8341, 0.0143], ["C", 0.0029, 0.3346, 0.0113], ["Si", 0.1656, 0.666, 0.0554], ["Si", 0.3325, 0.9998, 0.0549], ["Si", 0.1665, 0.1673, 0.0545], ["Si", 0.3329, 0.5005, 0.0553], ["Si", 0.501, 0.8335, 0.0549], ["Si", 0.5001, 0.3324, 0.0544], ["Si", 0.6671, 0.6669, 0.0557], ["Si", 0.8334, 0.0002, 0.0552], ["Si", 0.6679, 0.1678, 0.0547], ["Si", 0.8331, 0.4999, 0.0552], ["Si", 0.001, 0.8332, 0.0553], ["Si", 0.0008, 0.3335, 0.054], ["C", 0.1667, 0.5, 0.0689], ["C", 0.3333, 0.8333, 0.0689], ["C", 0.1667, 1.0, 0.0689], ["C", 0.3333, 0.3333, 0.0689], ["C", 0.5, 0.6667, 0.0689], ["C", 0.5, 0.1667, 0.0689], ["C", 0.6667, 0.5, 0.0689], ["C", 0.8333, 0.8333, 0.0689], ["C", 0.6667, 1.0, 0.0689], ["C", 0.8333, 0.3333, 0.0689], ["C", 0.0, 0.6667, 0.0689], ["C", 0.0, 0.1667, 0.0689], ["Si", 0.1667, 0.5, 0.1104], ["Si", 0.3333, 0.8333, 0.1104], ["Si", 0.1667, 1.0, 0.1104], ["Si", 0.3333, 0.3333, 0.1104], ["Si", 0.5, 0.6667, 0.1104], ["Si", 0.5, 0.1667, 0.1104], ["Si", 0.6667, 0.5, 0.1104], ["Si", 0.8333, 0.8333, 0.1104], ["Si", 0.6667, 1.0, 0.1104], ["Si", 0.8333, 0.3333, 0.1104], ["Si", 0.0, 0.6667, 0.1104], ["Si", 0.0, 0.1667, 0.1104], ["C", 0.1667, 0.6667, 0.1242], ["C", 0.3333, 0.0, 0.1242], ["C", 0.1667, 0.1667, 0.1242], ["C", 0.3333, 0.5, 0.1242], ["C", 0.5, 0.8333, 0.1242], ["C", 0.5, 0.3333, 0.1242], ["C", 0.6667, 0.6667, 0.1242], ["C", 0.8333, 0.0, 0.1242], ["C", 0.6667, 0.1667, 0.1242], ["C", 0.8333, 0.5, 0.1242], ["C", 0.0, 0.8333, 0.1242], ["C", 0.0, 0.3333, 0.1242], ["Si", 0.1667, 0.6667, 0.1656], ["Si", 0.3333, 0.0, 0.1656], ["Si", 0.1667, 0.1667, 0.1656], ["Si", 0.3333, 0.5, 0.1656], ["Si", 0.5, 0.8333, 0.1656], ["Si", 0.5, 0.3333, 0.1656], ["Si", 0.6667, 0.6667, 0.1656], ["Si", 0.8333, 0.0, 0.1656], ["Si", 0.6667, 0.1667, 0.1656], ["Si", 0.8333, 0.5, 0.1656], ["Si", 0.0, 0.8333, 0.1656], ["Si", 0.0, 0.3333, 0.1656], ["C", 1.0, 0.5, 0.1793], ["C", 0.1667, 0.8333, 0.1793], ["C", 0.0, 0.0, 0.1793], ["C", 0.1667, 0.3333, 0.1793], ["C", 0.3333, 0.6667, 0.1793], ["C", 0.3333, 0.1667, 0.1793], ["C", 0.5, 0.5, 0.1793], ["C", 0.6667, 0.8333, 0.1793], ["C", 0.5, 1.0, 0.1793], ["C", 0.6667, 0.3333, 0.1793], ["C", 0.8333, 0.6667, 0.1793], ["C", 0.8333, 0.1667, 0.1793], ["Si", 1.0, 0.5, 0.2208], ["Si", 0.1667, 0.8333, 0.2208], ["Si", 0.0, 0.0, 0.2208], ["Si", 0.1667, 0.3333, 0.2208], ["Si", 0.3333, 0.6667, 0.2208], ["Si", 0.3333, 0.1667, 0.2208], ["Si", 0.5, 0.5, 0.2208], ["Si", 0.6667, 0.8333, 0.2208], ["Si", 0.5, 1.0, 0.2208], ["Si", 0.6667, 0.3333, 0.2208], ["Si", 0.8333, 0.6667, 0.2208], ["Si", 0.8333, 0.1667, 0.2208], ["C", 0.1667, 0.6667, 0.2346], ["C", 0.3333, 0.0, 0.2346], ["C", 0.1667, 0.1667, 0.2346], ["C", 0.3333, 0.5, 0.2346], ["C", 0.5, 0.8333, 0.2346], ["C", 0.5, 0.3333, 0.2346], ["C", 0.6667, 0.6667, 0.2346], ["C", 0.8333, 0.0, 0.2346], ["C", 0.6667, 0.1667, 0.2346], ["C", 0.8333, 0.5, 0.2346], ["C", 0.0, 0.8333, 0.2346], ["C", 0.0, 0.3333, 0.2346], ["H", 0.1667, 0.6667, 0.2581], ["H", 0.3333, 0.0, 0.2581], ["H", 0.1667, 0.1667, 0.2581], ["H", 0.3333, 0.5, 0.2581], ["H", 0.5, 0.8333, 0.2581], ["H", 0.5, 0.3333, 0.2581], ["H", 0.6667, 0.6667, 0.2581], ["H", 0.8333, 0.0, 0.2581], ["H", 0.6667, 0.1667, 0.2581], ["H", 0.8333, 0.5, 0.2581], ["H", 0.0, 0.8333, 0.2581], ["H", 0.0, 0.3333, 0.2581], ["Si", 0.8267, 0.4352, 0.66], ["O", 0.4874, 0.6872, 0.7189], ["O", 0.4669, 0.1465, 0.9191], ["O", 0.952, 0.6766, 0.7765], ["Si", 0.8038, 0.07, 0.7142], ["O", 0.8839, 0.697, 0.8597], ["O", 0.3642, 0.1, 0.7427], ["O", 0.8293, 0.1464, 0.9634], ["O", 0.6271, 0.8034, 0.8932], ["O", 0.6427, 0.4602, 0.8584], ["O", 0.8652, 0.3126, 0.9183], ["Si", 0.0136, 0.7527, 0.6606], ["O", 0.9271, 0.858, 0.8115], ["O", 0.1436, 0.614, 0.9171], ["Si", 0.4893, 0.0175, 0.9315], ["O", 0.8757, 0.071, 0.9092], ["Al", 0.1045, 0.6455, 0.7164], ["O", 0.1684, 0.3377, 0.6331], ["Si", 0.3027, 0.4792, 0.6481], ["O", 0.3531, 0.8632, 0.9227], ["O", 0.1507, 0.8321, 0.6378], ["O", 0.4247, 0.7826, 0.7654], ["O", 0.8152, 0.5272, 0.9075], ["Al", 0.4045, 0.5058, 0.7308], ["O", 0.7464, 0.5006, 0.6821], ["Si", 0.3435, 0.1835, 0.9283], ["O", 0.9799, 0.1295, 0.6993], ["O", 0.1375, 0.9722, 0.7744], ["O", 0.4807, 0.9453, 0.7207], ["O", 0.3093, 0.1475, 0.9628], ["Si", 0.3502, 0.1561, 0.6711], ["O", 0.3329, 0.0163, 0.6872], ["Si", 0.5592, 0.5345, 0.8439], ["O", 0.0334, 0.6413, 0.6817], ["O", 0.1659, 0.8104, 0.9637], ["Si", 0.9677, 0.5343, 0.7772], ["O", 0.9424, 0.4951, 0.7393], ["O", 0.198, 0.1614, 0.6801], ["O", 0.925, 0.2546, 0.8354], ["Si", 0.32, 0.394, 0.7975], ["O", 0.8606, 0.9292, 0.8624], ["O", 0.477, 0.3009, 0.6838], ["O", 0.857, 0.3997, 0.7968], ["Si", 0.842, 0.8256, 0.9521], ["O", 0.1917, 0.3884, 0.8165], ["O", 0.8701, 0.4477, 0.8544], ["Si", 0.2775, 0.6241, 0.7635], ["O", 0.2855, 0.2497, 0.7802], ["O", 0.6429, 0.2075, 0.8325], ["O", 0.2475, 0.4323, 0.6818], ["Si", 0.3408, 0.9685, 0.7212], ["O", 0.8507, 0.8211, 0.9171], ["Al", 0.8416, 0.4399, 0.9382], ["O", 0.3135, 0.6738, 0.9654], ["O", 0.8172, 0.15, 0.6349], ["Si", 0.2113, 0.8611, 0.8469], ["O", 0.6697, 0.6969, 0.8322], ["Si", 0.8379, 0.7974, 0.8418], ["Si", 0.1671, 0.2757, 0.6993], ["Si", 0.0941, 0.3261, 0.8468], ["O", 0.5025, 0.5216, 0.9664], ["O", 0.6892, 0.3393, 0.6374], ["O", 0.1556, 0.8087, 0.8136], ["O", 0.5309, 0.0045, 0.6376], ["Si", 0.2331, 0.7317, 0.9432], ["O", 0.3912, 0.3495, 0.9226], ["Si", 0.2241, 0.1269, 0.8688], ["O", 0.9901, 0.8581, 0.6822], ["O", 0.7097, 0.9339, 0.7356], ["O", 0.3607, 0.7089, 0.8766], ["O", 0.8714, 0.6697, 0.6379], ["Si", 0.8067, 0.1515, 0.9282], ["O", 0.3471, 0.5151, 0.7701], ["Si", 0.5273, 0.8346, 0.7352], ["O", 0.6914, 0.351, 0.9629], ["O", 0.9928, 0.0147, 0.6349], ["O", 0.4681, 0.4497, 0.8148], ["O", 0.8362, 0.6815, 0.9656], ["O", 0.8397, 0.2117, 0.7329], ["O", 0.9879, 0.5139, 0.964], ["O", 0.665, 0.3182, 0.725], ["Si", 0.8012, 0.9101, 0.8957], ["O", 0.2446, 0.326, 0.7293], ["Al", 0.0148, 0.0196, 0.6714], ["O", 0.9646, 0.479, 0.6369], ["Si", 0.1891, 0.6172, 0.8831], ["O", 0.3883, 0.9618, 0.8463], ["O", 0.8664, 0.3516, 0.6862], ["Si", 0.3693, 0.4579, 0.9437], ["O", 0.1451, 0.9649, 0.8549], ["Si", 0.3018, 0.1085, 0.7751], ["O", 0.216, 0.3698, 0.9622], ["O", 0.3396, 0.1532, 0.6364], ["Si", 0.6785, 0.0096, 0.6495], ["Si", 0.0423, 0.831, 0.7944], ["O", 0.1292, 0.4556, 0.8694], ["O", 0.5536, 0.4859, 0.7257], ["Si", 0.4693, 0.6636, 0.8909], ["Si", 0.8179, 0.3217, 0.8308], ["O", 0.397, 0.5866, 0.9214], ["O", 0.2151, 0.5802, 0.7303], ["O", 0.1363, 0.5809, 0.7832], ["O", 0.3156, 0.6305, 0.637], ["O", 0.1943, 0.8215, 0.7284], ["O", 0.6718, 0.862, 0.6372], ["O", 0.216, 0.1018, 0.9038], ["O", 0.6388, 0.0448, 0.9186], ["O", 0.9823, 0.9717, 0.9649], ["O", 0.6985, 0.8303, 0.9643], ["O", 0.4546, 0.4873, 0.6379], ["Si", 0.8251, 0.3454, 0.7207], ["Si", 0.8047, 0.5329, 0.8732], ["O", 0.4114, 0.1131, 0.7998], ["O", 0.4563, 0.5388, 0.8687], ["O", 0.3879, 0.2023, 0.8534], ["O", 0.1405, 0.2129, 0.8593], ["Si", 0.6108, 0.4093, 0.7046], ["Si", 0.4653, 0.1283, 0.8341], ["O", 0.1385, 0.7154, 0.8655], ["O", 0.7122, 0.0275, 0.684], ["O", 0.4994, 0.015, 0.9663]]}, "definitions": "The barrier for holes is the channel's valence edge less the insulator's, and that for electrons is the insulator's conduction edge less the channel's. By our own rule, the glass's valence edge passes over one filled level for every 20 anions, which in oxides usually puts it 0.2 to 0.7 eV under the highest, and with nitrogen can put it further. Its conduction edge passes over up to as many empty levels that are spread over fewer than ten atoms.", "run_times": ["r²SCAN and HSE06 on the channel's crystal (8 atoms): 8 s on 16 vCPUs (Intel Xeon).", "melt, quench and vibrations of the glass with PET-MAD, 6 runs (118 atoms): 2,426 to 2,746 s each on 4 vCPUs (AMD EPYC).", "r²SCAN relaxation of the glass in the DFT code, 6 runs (118 atoms): 82 to 181 s each on 16 vCPUs (AMD EPYC, Intel Xeon).", "levels of the glass in the DFT code, once with HSE06 and twice with dielectric-dependent PBE0, 6 runs (118 atoms): 219 to 574 s each on 16 vCPUs (AMD EPYC, Intel Xeon).", "melt and quench of the insulator on the channel with PET-MAD, 10 runs (289 atoms): 1,073 to 1,762 s each on 16 vCPUs (AMD EPYC).", "r²SCAN relaxation of the stack in the DFT code, 10 runs (385 atoms): 147 to 280 s each on 16 vCPUs (AMD EPYC)."]}